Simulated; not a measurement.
{"formula": "Sc3CrO6", "space_group": "R-3", "property": "the electronic and static permittivities, Born charges and optical vibrations at Γ", "method": {"name": "the dielectric response, starting from the crystal as relaxed in r²SCAN", "program": "our DFT code", "run_in": "r²SCAN, with HSE06's ε∞", "as_run": ["Our DFT code calculated the vibrations at Γ and the Born charges in r²SCAN, from the forces and the Berry phases with atoms moved, for the relaxed crystal, in its magnetic order and averaged over that order's domains. Perturbation theory here doesn't take that functional with spin, so the electronic permittivity is HSE06's, on the same structure. In our tests HSE06's electronic permittivity was 5% below the measured one in MnO, and 7 to 25% below PBEsol+U's in four oxides."], "by_quantity": ["birefringence: HSE06, on the structure from r²SCAN, of the electrons alone, at long wavelengths; in size", "electronic permittivity: HSE06, on the structure from r²SCAN", "refractive index: HSE06, on the structure from r²SCAN, of the electrons alone, at long wavelengths"], "in_general": "Perturbation theory gives the electronic permittivity and, except in most magnets, the Born charges. Where it can't take the ground state's functional, another stands in. Harmonic vibrations give the ions' part. Against measurements, r²SCAN's electronic permittivity was typically 5% off (HSE06's 2%), at worst 31% high or 66% low, and the top frequency 3%. Across 120 crystals, r²SCAN's static permittivity was typically 4% off below 20, and 21% above. Our DFT code gives the electrons' response and force constants. A repeat uses VASP. Our own scripts take slopes where runs give only forces or Berry phases, impose symmetry and sum rules, find the modes, and apply Gonze and Lee's formulas."}, "notes": ["Our DFT code calculated the vibrations at Γ and the Born charges in r²SCAN, from the forces and the Berry phases with atoms moved, for the relaxed crystal, in its magnetic order and averaged over that order's domains. Perturbation theory here doesn't take that functional with spin, so the electronic permittivity is HSE06's, on the same structure. In our tests HSE06's electronic permittivity was 5% below the measured one in MnO, and 7 to 25% below PBEsol+U's in four oxides."], "structure": {"cell": {"a": 8.771, "c": 10.213}, "sites": [["Sc", "18f", 0.0427, 0.2673, 0.2048], ["Cr", "3a", 0, 0, 0], ["Cr", "3b", 0, 0, 0.5], ["O", "18f", 0.0247, 0.2084, 0.4008], ["O", "18f", 0.0274, 0.1867, 0.8787]], "relaxed_in": "r²SCAN", "starting_structure": "a calculated one from the Alexandria database"}, "values": {"electronic_permittivity": "4.12 (in HSE06, on the structure from r²SCAN)", "static_permittivity": 13.1, "refractive_index": "2.029 (in HSE06, on the structure from r²SCAN)", "birefringence": "0.017 (in HSE06, on the structure from r²SCAN)", "lowest_optical_vibration_at_Γ_in_cm⁻¹": "166 (in r²SCAN)", "highest_vibration_at_Γ_without_the_longitudinal_shift_in_cm⁻¹": "697 (in r²SCAN)", "highest_vibration_at_Γ_with_the_longitudinal_shift_in_cm⁻¹": 756}, "notes_on_the_results": {"notes": ["Electronic permittivity ε∞, with the ions held: 4.14 in the plane of a and b and 4.07 along c, with a mean of 4.12. Well below the gap and above the vibrations, the mean gives a refractive index of 2.029, and the birefringence is 0.017, with the lower index for a field along c.", "Born charges in e, as means over directions: Sc +3.77, Cr1 +3.04 (principal values +2.68, +2.68 and +3.75), Cr2 +3.15 (principal values +2.35, +3.55 and +3.55), O1 −2.40 (principal values −3.09, −2.11 and −1.99), O2 −2.41 (principal values −3.06, −2.48 and −1.69).", "Static permittivity, with the ions free and the cell held: 13.4 in the plane of a and b and 12.4 along c, with a mean of 13.1. Of the 8.97 that the ions add to the mean, 1.72 comes from the vibration at 314 cm⁻¹ (kinetic energy 42% O, 32% Sc and 26% Cr), 1.48 from that at 402 cm⁻¹ (63% O, 21% Cr and 16% Sc) and 1.07 from that at 403 cm⁻¹ (73% O, 16% Cr and 11% Sc). The lowest vibration that adds 0.1 or more is at 244 cm⁻¹ (66% Sc, 17% O and 17% Cr), and adds 0.12. The polar vibrations' mean frequency, weighted by what each adds and taken over inverse squares, is 381 cm⁻¹.", "Optical vibrations at Γ, without the longitudinal shift, run from 166 to 697 cm⁻¹, and number 57. The lowest one's kinetic energy is 58% Sc, 28% O and 13% Cr, and the highest one's 98% O. With the field that a long polar wave brings, the highest frequency in any direction is 756 cm⁻¹, and that vibration's kinetic energy is 71% O and 21% Sc.", "For comparison, the crystal was relaxed again and calculated wholly in PBEsol, with a U of 2.8 eV on Cr. Its volume there is 1.0% smaller. That gives a mean electronic permittivity of 4.90 and a static one of 13.9, with the lowest vibration at 163 cm⁻¹."]}, "run_times": {"this_calculation": ["Our DFT code, r²SCAN finite-difference Γ-point phonons with their ground state (40 atoms, 3×3×3 k-mesh, spin-polarised): 47 min on 16 vCPUs (AMD EPYC).", "Our DFT code, r²SCAN single point with Berry-phase polarisation, 41 runs (40 atoms, 3×3×3 k-mesh, spin-polarised): 89 s to 6.5 min each on 16 vCPUs, summing to 1.8 h.", "Our DFT code, HSE06 single point (40 atoms, 9 k-points, spin-polarised): 73 s on 16 vCPUs (AMD EPYC).", "Our DFT code, HSE06 DFPT permittivity and Born charges with their ground state (40 atoms, 9 k-points, spin-polarised): 9.4 min on 32 vCPUs (AMD EPYC).", "Our DFT code, PBEsol+U single point (40 atoms, 3×3×3 k-mesh, spin-polarised): 24 s on 4 vCPUs (Intel Xeon).", "Our DFT code, PBEsol+U single point (40 atoms, 98 k-points, spin-polarised): 47 s on 16 vCPUs (Intel Xeon).", "Our DFT code, PBEsol+U relaxation (40 atoms, 3×3×3 k-mesh, spin-polarised, 5 steps): 17 s on 16 vCPUs (AMD EPYC).", "Our DFT code, PBEsol+U single point with band energies, 2 runs (40 atoms, 98 k-points, spin-polarised): 1.8 min (bands at 42 k-points) and 1.8 min (bands at 44 k-points) on 16 vCPUs (Intel Xeon).", "Our DFT code, PBEsol+U DFPT Γ-point phonons, permittivity and Born charges with their ground state (40 atoms, 3×3×3 k-mesh, spin-polarised): 48 min on 16 vCPUs (AMD EPYC).", "Together these used 61 vCPU-hours."]}}